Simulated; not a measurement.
{"material": "amorphous SiO₂/largely crystalline HfO₂ with an oxide layer of 75% Ba and 25% Y", "family": "dipole layers between amorphous silica and largely crystalline hafnia", "design": {"dopant": "Ba", "codopant": "Y", "share": 25}, "added_cations_1e14_per_cm2": {"Ba": 5.44, "Y": 1.81}, "method": "Learned potentials made this structure. NEP89 quenched the two films, and PET-MAD relaxed them, and then, with every mass set to 25 u, melted the middle of the stack at 5000 K, held it at 3200 K for 4.5 ps, cooled it to 1400 K in 9 ps and then to 100 K, and relaxed it. r²SCAN at 500 eV (PAW, Γ point, dipole correction) then relaxed it for up to 12 steps, towards 0.12 eV/Å. Atoms tagged 0 stayed where the potentials put them, and those tagged 2 moved as one body. The undoped stacks' and crystalline oxides' values were calculated beforehand in the DFT code, with the same PAW files. A threshold shift is the vacuum step of a blank, which is the same stack with a layer of HfO₂, less this stack's.", "check_against_measurements": "This method missed its check: for six elements, differences between mean shifts were 0.32 V off, where 0.25 was allowed and predicting no change gives 0.44. That supports a large change's direction, and not its size. The other quantities are unchecked. No measured shift was compared for Ba. Measured with Y alone, in other stacks: −0.14 V for 0.1 nm of its oxide, and −0.22 V for 0.7 nm (Zheng et al., IEEE Transactions on Electron Devices, 2022).", "limits": "There is no silicon channel, gate metal or fixed charge, and the layer was put at the interface by hand. The potentials have no explicit long-range electrostatics. PET-MAD's energies favour large dipoles more than r²SCAN's do, so it probably exaggerates differences between layers. The slab's free faces can set its gap. The melt's height is fixed by an assumed volume for each oxide, which the added thickness mostly repeats.", "note": "This is one small glass. Its step scatters from glass to glass by 0.6 to 1.2 V, depending on the layer, so only the mean of many is a prediction. A state's shares are as the DFT code divides it among the atoms, and another division would give other shares.", "zero_of_the_shifts": "The blank only adds HfO₂ to HfO₂, which should shift nothing, yet its vacuum step lies 0.26 ± 0.05 V from that of the stack with no layer, for an unknown cause. So the zero of these shifts is unsure by about that much, and those from the blank were mostly more negative than the measured ones.", "threshold_shift_of_all_cells_V": {"mean": -1.22, "standard_error": 0.086, "cells": 128, "mean_from_the_stack_with_no_layer": -0.955}, "r2SCAN": {"vacuum_step_hafnia_less_silica_eV": -0.92, "slab_gap_eV": 4.107, "highest_filled_state_shares": {"Si": 0.04, "O": 0.92, "Hf": 0.0, "Ba": 0.04, "Y": 0.0}, "lowest_empty_state_shares": {"Si": 0.0, "O": 0.4, "Hf": 0.6, "Ba": 0.0, "Y": 0.0}, "threshold_shift_V": -1.222, "largest_force_left_eV_per_angstrom": 0.114, "dopants": {"Ba": {"effective_coordination_number": 5.99, "oxygen_bond_angstrom": 2.708, "share_of_its_oxygens_on_Si": 0.56, "share_of_its_oxygens_on_Hf": 0.62}, "Y": {"effective_coordination_number": 5.33, "oxygen_bond_angstrom": 2.236, "share_of_its_oxygens_on_Si": 0.33, "share_of_its_oxygens_on_Hf": 0.67}}, "Si_O_Si_bridges": 41, "oxygens_on_one_Si": 14, "O_O_bonds": 0}, "structure_from_the_learned_potentials": {"cell_angstrom": [10.5, 10.5, 29.0], "elements": "Si Si O O O Si O Si Si O O Si O O Si O O O O O O Si O O Si Si Si Si O O O Si O O O O Si O Si O O O O O Si O O O Si O O Si O Si O O Si O O O Si O Si O O O O O Si O Si O Hf O Hf O O O O O O O O O Hf Hf Hf Hf O O O O O O O Hf Hf Hf O O O O O Hf Hf O O O O Hf O Hf O O O Hf O Hf Hf O Hf O O Hf O O O O Hf Hf Hf O Hf O O O O O Hf O Hf O O O O Ba O Ba Ba Ba Ba O O O Ba O O O Y O Y", "tags": "11010011101110000100101101000010011000100000001101111100010111110011101111111111112121212122211211222122222122221212212212121221212111212111122211111111111111111", "positions_angstrom": [[9.452, 6.413, 11.78], [5.79, 7.576, 9.364], [6.332, 1.3, 5.072], [0.078, 0.782, 13.81], [5.314, 8.679, 8.279], [4.929, 1.329, 5.926], [6.345, 0.342, 11.898], [8.087, 3.847, 10.473], [4.373, 8.481, 13.94], [9.841, 3.925, 6.799], [6.688, 3.776, 11.197], [1.321, 0.816, 12.679], [0.755, 3.797, 11.237], [1.359, 10.039, 5.318], [8.41, 9.022, 7.266], [3.289, 8.158, 5.499], [5.456, 6.79, 6.295], [8.888, 5.199, 10.916], [3.045, 9.826, 7.511], [9.927, 9.384, 6.837], [4.553, 6.606, 9.884], [8.284, 3.799, 7.261], [2.433, 1.837, 13.327], [4.382, 9.125, 12.363], [10.483, 0.13, 5.964], [9.576, 1.963, 14.35], [7.74, 1.018, 5.846], [6.879, 6.454, 6.99], [4.402, 2.863, 6.006], [0.426, 1.409, 6.834], [0.885, 1.294, 11.161], [3.821, 6.833, 6.278], [3.861, 0.31, 5.235], [1.679, 5.352, 15.224], [8.865, 6.372, 13.274], [8.003, 7.577, 6.661], [0.567, 2.962, 7.225], [3.082, 6.84, 7.756], [0.187, 2.563, 10.403], [7.867, 2.301, 6.833], [8.279, 9.181, 8.858], [9.19, 0.723, 5.092], [6.716, 6.516, 8.609], [3.444, 5.372, 5.651], [4.472, 10.071, 8.285], [1.948, 3.514, 6.651], [3.925, 6.152, 16.423], [4.44, 10.286, 9.952], [2.856, 9.693, 5.881], [9.088, 7.79, 11.02], [9.098, 2.555, 10.671], [3.466, 5.79, 8.948], [6.212, 8.406, 10.684], [2.645, 6.611, 15.515], [8.104, 3.951, 8.852], [0.556, 2.949, 8.843], [3.469, 4.04, 6.601], [8.791, 10.338, 11.248], [7.447, 10.14, 6.628], [0.246, 9.382, 9.674], [7.931, 0.217, 12.548], [5.687, 7.561, 13.984], [1.622, 5.082, 11.487], [0.617, 6.335, 11.801], [3.98, 4.497, 8.106], [5.157, 0.792, 7.459], [2.327, 5.522, 10.04], [7.836, 9.612, 13.692], [5.381, 9.719, 11.233], [7.414, 4.981, 6.565], [9.282, 9.188, 10.183], [1.808, 9.821, 12.784], [7.532, 4.82, 19.872], [9.045, 7.514, 16.312], [7.761, 10.038, 19.96], [2.431, 2.479, 16.248], [9.157, 1.921, 15.91], [8.207, 6.281, 18.798], [6.705, 5.536, 15.72], [5.746, 5.904, 19.707], [7.236, 1.042, 18.731], [9.403, 3.952, 20.319], [2.374, 9.667, 23.92], [5.844, 9.288, 20.267], [2.372, 2.982, 22.394], [2.306, 2.23, 18.307], [5.872, 8.231, 22.4], [9.376, 7.777, 18.245], [4.122, 6.828, 21.914], [5.869, 2.598, 16.407], [9.374, 9.663, 23.924], [7.622, 9.35, 22.107], [2.372, 1.606, 23.866], [9.386, 8.674, 20.316], [2.301, 8.672, 20.322], [4.124, 0.317, 23.491], [2.122, 7.576, 18.51], [5.14, 4.483, 16.176], [2.373, 6.857, 23.869], [0.622, 9.35, 22.104], [0.625, 6.829, 21.913], [4.263, 3.883, 14.523], [0.622, 4.1, 22.101], [5.872, 2.983, 22.394], [7.624, 0.316, 23.492], [2.37, 4.415, 23.921], [7.621, 6.83, 21.913], [0.793, 0.963, 18.052], [4.121, 1.579, 21.91], [7.623, 5.566, 23.493], [0.625, 1.578, 21.908], [9.373, 2.982, 22.394], [5.842, 3.326, 20.29], [5.874, 4.411, 23.923], [4.244, 1.117, 18.519], [4.122, 5.566, 23.495], [7.624, 1.578, 21.909], [4.195, 4.774, 19.989], [0.623, 5.566, 23.492], [9.373, 6.853, 23.867], [0.624, 10.228, 19.905], [4.123, 4.101, 22.106], [0.614, 8.952, 18.328], [9.373, 8.232, 22.398], [2.39, 3.424, 20.2], [4.126, 9.353, 22.103], [9.373, 1.602, 23.863], [0.629, 3.567, 18.252], [2.374, 8.233, 22.397], [3.95, 10.0, 19.824], [0.624, 0.317, 23.49], [7.588, 3.658, 18.271], [2.161, 3.51, 14.468], [7.87, 9.101, 18.243], [5.872, 9.66, 23.928], [3.754, 8.791, 18.27], [9.373, 4.413, 23.921], [0.363, 6.328, 18.632], [5.852, 2.35, 18.367], [2.33, 0.735, 19.991], [0.739, 4.746, 19.827], [5.874, 1.601, 23.861], [7.623, 4.101, 22.104], [5.87, 6.852, 23.869], [9.443, 0.765, 19.943], [5.284, 5.311, 12.507], [2.67, 4.768, 12.635], [9.477, 4.943, 16.075], [5.936, 7.577, 17.684], [2.078, 8.478, 10.791], [1.681, 10.13, 15.719], [2.63, 5.934, 19.594], [0.018, 3.306, 14.205], [8.248, 1.655, 13.34], [5.245, 1.376, 14.267], [3.114, 7.414, 14.14], [1.855, 7.643, 16.471], [4.268, 9.665, 15.001], [7.784, 7.656, 14.538], [4.3, 3.913, 18.159], [9.275, 2.05, 18.139]]}, "structure_after_r2SCAN": {"cell_angstrom": [10.5, 10.5, 29.0], "elements": "Si Si O O O Si O Si Si O O Si O O Si O O O O O O Si O O Si Si Si Si O O O Si O O O O Si O Si O O O O O Si O O O Si O O Si O Si O O Si O O O Si O Si O O O O O Si O Si O Hf O Hf O O O O O O O O O Hf Hf Hf Hf O O O O O O O Hf Hf Hf O O O O O Hf Hf O O O O Hf O Hf O O O Hf O Hf Hf O Hf O O Hf O O O O Hf Hf Hf O Hf O O O O O Hf O Hf O O O O Ba O Ba Ba Ba Ba O O O Ba O O O Y O Y", "tags": "11010011101110000100101101000010011000100000001101111100010111110011101111111111112121212122211211222122222122221212212212121221212111212111122211111111111111111", "positions_angstrom": [[9.425, 6.434, 11.742], [5.78, 7.583, 9.366], [6.332, 1.3, 5.072], [0.051, 0.976, 13.752], [5.314, 8.679, 8.279], [4.929, 1.329, 5.926], [6.407, 0.517, 11.677], [8.068, 3.844, 10.465], [4.371, 8.674, 13.796], [9.841, 3.925, 6.799], [6.665, 3.735, 11.17], [1.302, 0.913, 12.636], [0.757, 3.837, 11.21], [1.359, 10.039, 5.318], [8.41, 9.022, 7.266], [3.289, 8.158, 5.499], [5.456, 6.79, 6.295], [8.825, 5.227, 10.895], [3.045, 9.826, 7.511], [9.927, 9.384, 6.837], [4.545, 6.595, 9.874], [8.284, 3.799, 7.261], [2.444, 1.937, 13.219], [4.36, 9.47, 12.313], [10.483, 0.13, 5.964], [9.564, 2.215, 14.192], [7.74, 1.018, 5.846], [6.879, 6.454, 6.99], [4.402, 2.863, 6.006], [0.426, 1.409, 6.834], [0.896, 1.315, 11.095], [3.821, 6.833, 6.278], [3.861, 0.31, 5.235], [1.689, 5.552, 14.98], [8.919, 6.375, 13.26], [8.003, 7.577, 6.661], [0.567, 2.962, 7.225], [3.082, 6.84, 7.756], [0.188, 2.595, 10.387], [7.867, 2.301, 6.833], [8.279, 9.181, 8.858], [9.19, 0.723, 5.092], [6.716, 6.516, 8.609], [3.444, 5.372, 5.651], [4.472, 10.071, 8.285], [1.948, 3.514, 6.651], [3.935, 6.435, 16.131], [4.43, 10.37, 9.9], [2.856, 9.693, 5.881], [8.943, 7.826, 11.07], [9.105, 2.583, 10.667], [3.456, 5.794, 8.925], [6.144, 8.454, 10.685], [2.617, 6.837, 15.261], [8.104, 3.951, 8.852], [0.556, 2.949, 8.843], [3.469, 4.04, 6.601], [8.859, 10.393, 11.205], [7.447, 10.14, 6.628], [0.255, 9.246, 9.688], [7.94, 0.413, 12.417], [5.668, 7.748, 13.711], [1.593, 5.153, 11.366], [0.577, 6.397, 11.68], [3.98, 4.497, 8.106], [5.157, 0.792, 7.459], [2.231, 5.57, 9.907], [7.73, 9.874, 13.603], [5.407, 9.862, 11.153], [7.414, 4.981, 6.565], [9.276, 9.177, 10.187], [1.736, 9.91, 12.814], [7.405, 5.265, 19.545], [8.999, 7.828, 16.011], [7.67, 10.419, 19.634], [2.397, 2.704, 16.03], [9.087, 2.32, 15.726], [8.081, 6.735, 18.516], [6.7, 5.818, 15.387], [5.61, 6.32, 19.31], [7.172, 1.464, 18.479], [9.291, 4.31, 19.95], [2.27, 10.158, 23.602], [5.744, 9.667, 19.94], [2.268, 3.474, 22.076], [2.229, 2.599, 18.078], [5.767, 8.722, 22.082], [9.272, 8.182, 17.916], [4.018, 7.319, 21.596], [5.824, 2.866, 16.171], [9.269, 10.154, 23.607], [7.518, 9.841, 21.789], [2.267, 2.097, 23.549], [9.304, 9.089, 19.988], [2.178, 9.067, 20.009], [4.02, 0.808, 23.174], [1.997, 7.941, 18.234], [5.166, 4.775, 15.929], [2.268, 7.348, 23.552], [0.518, 9.841, 21.786], [0.521, 7.32, 21.595], [4.267, 4.082, 14.334], [0.518, 4.591, 21.784], [5.768, 3.474, 22.076], [7.519, 0.807, 23.175], [2.266, 4.906, 23.603], [7.516, 7.321, 21.596], [0.664, 1.382, 17.839], [4.017, 2.07, 21.592], [7.519, 6.057, 23.175], [0.521, 2.069, 21.591], [9.268, 3.473, 22.076], [5.737, 3.77, 19.994], [5.77, 4.902, 23.605], [4.168, 1.467, 18.256], [4.018, 6.058, 23.177], [7.52, 2.069, 21.592], [4.098, 5.169, 19.655], [0.519, 6.057, 23.174], [9.269, 7.344, 23.549], [0.516, 10.626, 19.579], [4.019, 4.592, 21.788], [0.528, 9.347, 17.974], [9.268, 8.723, 22.08], [2.298, 3.827, 19.91], [4.021, 9.844, 21.785], [9.268, 2.093, 23.545], [0.598, 3.992, 17.931], [2.269, 8.724, 22.079], [3.844, 10.365, 19.517], [0.519, 0.808, 23.172], [7.421, 4.109, 17.954], [2.176, 3.695, 14.259], [7.786, 9.529, 17.896], [5.768, 10.152, 23.61], [3.612, 9.181, 17.948], [9.269, 4.904, 23.603], [0.233, 6.738, 18.386], [5.755, 2.714, 18.123], [2.244, 1.117, 19.726], [0.646, 5.141, 19.516], [5.769, 2.092, 23.544], [7.519, 4.592, 21.786], [5.766, 7.343, 23.551], [9.335, 1.158, 19.702], [5.353, 5.426, 12.385], [2.712, 4.914, 12.456], [9.525, 5.256, 15.759], [5.814, 8.051, 17.279], [2.143, 8.529, 10.858], [1.733, 10.41, 15.623], [2.511, 6.313, 19.304], [0.05, 3.512, 13.969], [8.261, 1.864, 13.172], [5.278, 1.542, 14.113], [3.088, 7.626, 13.878], [1.794, 7.859, 16.196], [4.337, 9.772, 14.951], [7.758, 7.842, 14.27], [4.184, 4.238, 17.861], [9.178, 2.517, 17.959]]}, "run_times": ["melt and quench of 2 cells with the learned potential PET-MAD, 64 runs (161 atoms): 1,936 to 6,638 s each on 4 vCPUs (AMD EPYC, Intel Xeon).", "r²SCAN relaxation, 128 runs (161 atoms): 107 to 960 s each on 16 vCPUs (AMD EPYC, Intel Xeon).", "HSE06 single point, 4 runs (161 atoms): 423 to 945 s each on 16 vCPUs (AMD EPYC, Intel Xeon)."]}